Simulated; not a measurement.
{"formula": "TlRe3S4Cl2", "space_group": "P-1", "property": "relaxed structure and formation energy", "method": {"name": "r²SCAN+rVV10", "program": "our DFT code"}, "notes": ["The values with spin–orbit coupling rest on a further run, with no atom moved. All the others leave it out. In our tests on six compounds, our DFT code and VASP differed by 0.01 eV per atom on average in the coupling's effect on the formation energy.", "The hull is built from a list of measured and predicted phases of these elements, in the same method. Most of those were relaxed by a learned potential and then loosely by DFT, which in a few left the potential's cell as it was.", "In our tests the cohesive energies of 22 transition metals missed by 0.4 eV per atom on average, and a compound carries its elements' errors in proportion.", "Without spin–orbit coupling, which lowers free atoms of Tl, Pb, Bi and Po, the cohesive energy is too high.", "A label such as Tl1 counts that element's sites, in the structure's order.", "Our list of phases has no other structure of this formula, so none was compared.", "The gap in r²SCAN+rVV10 is typically 20 to 30% too narrow, by our tests."], "structure": {"cell": {"a": 6.361, "b": 8.745, "c": 16.317, "alpha": 94.76, "beta": 92.77, "gamma": 96.38}, "sites": [["Tl", "2i", 0.0342, 0.4927, 0.3527], ["Tl", "2i", 0.4558, -0.0026, 0.1677], ["Re", "2i", 0.0384, 0.3101, 0.9489], ["Re", "2i", 0.0775, 0.5943, 0.9078], ["Re", "2i", 0.2245, 0.9234, 0.5047], ["Re", "2i", 0.2752, 0.5256, 0.0397], ["Re", "2i", 0.429, 0.1076, 0.4124], ["Re", "2i", 0.4602, 0.1648, 0.5734], ["S", "2i", 0.1467, 0.1962, 0.4903], ["S", "2i", 0.1515, 0.6127, 0.1698], ["S", "2i", 0.2127, 0.8745, 0.3573], ["S", "2i", 0.2211, 0.2646, 0.0753], ["S", "2i", 0.2692, 0.9807, 0.6514], ["S", "2i", 0.2935, 0.7851, -0.0008], ["S", "2i", 0.3433, 0.6756, 0.5188], ["S", "2i", 0.3573, 0.4313, 0.8974], ["Cl", "2i", 0.0783, 0.0651, 0.8786], ["Cl", "2i", 0.1876, 0.7154, 0.7881], ["Cl", "2i", 0.3257, 0.243, 0.2981], ["Cl", "2i", 0.4116, 0.3761, 0.671]], "relaxed_in": "r²SCAN+rVV10", "before_relaxation": {"source": "a calculated one from the Materials Project", "space_group": "P-1", "cell": {"a": 6.436, "b": 9.198, "c": 17.189, "alpha": 95.95, "beta": 92.66, "gamma": 96.05}, "sites": [["Tl", "2i", 0.0341, 0.491, 0.3444], ["Tl", "2i", 0.4586, 0.0116, 0.1679], ["Re", "2i", 0.0404, 0.3164, 0.9494], ["Re", "2i", 0.0774, 0.5904, 0.912], ["Re", "2i", 0.2238, 0.927, 0.5041], ["Re", "2i", 0.2751, 0.525, 0.0384], ["Re", "2i", 0.4295, 0.1023, 0.4162], ["Re", "2i", 0.4593, 0.1606, 0.5712], ["S", "2i", 0.147, 0.1869, 0.4913], ["S", "2i", 0.1483, 0.6092, 0.163], ["S", "2i", 0.2164, 0.8777, 0.363], ["S", "2i", 0.2204, 0.2749, 0.0702], ["S", "2i", 0.271, 0.9849, 0.6449], ["S", "2i", 0.2892, 0.7729, 0.0021], ["S", "2i", 0.344, 0.6909, 0.516], ["S", "2i", 0.3574, 0.4341, 0.9019], ["Cl", "2i", 0.0824, 0.0787, 0.8819], ["Cl", "2i", 0.1806, 0.7078, 0.7972], ["Cl", "2i", 0.3341, 0.2335, 0.3071], ["Cl", "2i", 0.412, 0.3679, 0.6644]]}}, "values": {"formation_energy_eV_per_atom": -0.841, "energy_above_hull_meV_per_atom": 0, "cohesive_energy_eV_per_atom": 4.97, "band_gap_eV": 1.89, "gap_is_direct": false, "least_direct_gap_eV": 2.03, "density_g_per_cm3": 7.12, "volume_Å3_per_atom": 22.44, "magnetic_order": "none", "formation_energy_with_spin_orbit_eV_per_atom": -0.797, "band_gap_with_spin_orbit_eV": 1.83, "least_direct_gap_with_spin_orbit_eV": 1.95, "dimensions_of_bonding": 3, "is_polar": false, "nearest_neighbours_Å": {"Re–Cl": 2.39, "Re–S": 2.39, "Tl–Cl": 3.0}, "neighbours": {"Tl1": "3 Cl (1 at 3.00, 1 at 3.12 and 1 at 3.19 Å) and 4 S at 3.34 to 3.54 Å [1 more Cl at 3.63 Å]", "Tl2": "4 Cl at 3.10 to 3.42 Å and 3 S (1 at 3.25, 1 at 3.33 and 1 at 3.34 Å) [3 more S at 3.69 to 3.77 Å]", "Re1, Re2, Re5 and Re6": "1 Cl at 2.39 to 2.40 Å, 4 S at 2.39 to 2.43 Å and 4 Re at 2.58 to 2.63 Å", "Re3 and Re4": "5 S at 2.39 to 2.52 Å and 5 Re (4 at 2.58 to 2.59 and 1 at 3.26 to 3.29 Å)", "S1 and S8": "4 Re at 2.40 to 2.52 Å", "S2, S3, S4, S5 and S6": "3 Re at 2.39 to 2.42 Å and 1 Tl at 3.25 to 3.40 Å", "S7": "3 Re (1 at 2.40, 1 at 2.41 and 1 at 2.43 Å)", "Cl1, Cl2 and Cl3": "1 Re at 2.39 to 2.40 Å and 2 Tl at 3.00 to 3.42 Å", "Cl4": "1 Re at 2.39 Å and 1 Tl at 3.19 Å (Re–Cl–Tl 114°)"}, "lowest_mixture_of_other_formulas": [{"formula": "Tl5Re6S8Cl7", "space_group": "R3c", "share_of_atoms": 0.52, "formation_energy_eV_per_atom": -0.932, "structure_is_from": "the Materials Project"}, {"formula": "Re3S4Cl", "space_group": "P2_1/c", "share_of_atoms": 0.48, "formation_energy_eV_per_atom": -0.713, "structure_is_from": "the Materials Project"}], "energy_above_that_mixture_meV_per_atom": -13}, "notes_on_the_results": {"notes": ["DFT reaches this structure both by itself and after a learned potential has taken the relaxation's first steps. No distortion of lower symmetry was looked for, except any that an order of spins or orbitals brings, so the crystal may be unstable against one.", "Through its 4 S and 3 Cl, Tl1 shares edges with 1 Tl and 3 Re, and corners with 2 Tl and 9 Re. Through its 3 S and 4 Cl, Tl2 shares edges with 2 Re, and corners with 4 Tl and 9 Re. Through its 4 to 5 S and 0 to 1 Cl, each Re shares edges with 0 to 1 Tl and 4 to 5 Re, and corners with 2 to 4 Tl and 1 to 2 Re (Re–S–Re 129 to 130°).", "The formation energy is relative to hcp Tl, hcp Re, orthorhombic S₈ and Cl₂ molecules.", "The relaxed crystal is itself among the listed phases, one from the Materials Project, and the Materials Project or the COD lists a sample in its space group.", "No moments survive from a start with parallel spins.", "The band gap is indirect, from the zone-boundary point k = (0, 0.5, −0.5) to the zone-boundary point k = (0.5, −0.5, 0). The least direct gap lies at a point near k = (0, 0.33, −0.5). Here k is in the reciprocal axes of the conventional cell."], "on_the_method": {"known_error": "On compounds with a large volume per atom in our tests, it missed measured formation enthalpies by 0.06 eV per atom and volumes by 1.7% on average. Its competing phases and elements may have used any of our builds. Put on one zero, their energies agreed within 0.13 meV per atom in nine of ten, but about one magnetic run in fifty ended in another state."}}, "run_times": {"relaxation_and_ground_state": ["The learned potential PET-MAD, first guess at the structure, which DFT may not use (40 atoms): 19 s on 4 vCPUs (AMD EPYC).", "Our DFT code, r²SCAN+rVV10 single point, 3 runs (40 atoms): from 7 s (9 k-points) to 18 s (12 k-points, spin-polarised) on 16 vCPUs, summing to 38 s.", "Our DFT code, r²SCAN+rVV10 relaxation, 4 runs (40 atoms): from 13 s (9 k-points, 4 steps) to 26 s (50 k-points, 2 steps) on 16 vCPUs, summing to 82 s.", "Our DFT code, r²SCAN+rVV10 single point with band energies, 2 runs (40 atoms, 12 k-points, bands at 37 k-points): 16 to 35 s each on 16 vCPUs.", "Our DFT code, r²SCAN+rVV10+SOC single point with band energies (40 atoms, 9 k-points, bands at 14 k-points): 41 s on 16 vCPUs (AMD EPYC).", "Together these used 58 vCPU-minutes."]}}